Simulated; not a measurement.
{"formula": "Bi2NiSnO6", "space_group": "P2_1/c", "property": "Mössbauer parameters", "of": {"nucleus": "119Sn"}, "method": {"name": "r²SCAN", "program": "dft", "known_error": "In our tests its isomer shifts missed 27 measured ones by 0.12 mm/s on average, and its splittings were typically a quarter off, and too large for tin(II)."}, "notes": ["Those differ slightly, which adds to the error of any difference between the runs, and can by itself fail a check.", "The parameters are for atoms at rest. Velocities are for the γ ray of 23.87 keV. They are calculated without the U, on the structure and in the magnetic order that r²SCAN+U gave. The splitting has the sign of eQVzz, for the excited level's tabulated quadrupole moment Q of −132 mb (Stone, IAEA, INDC(NDS)-0833, 2021).", "The hyperfine field rests on the calculated magnetic order, leaves out its orbital and dipolar parts, and isn't given as a value. At Sb in Pd₂MnSb it was 15% too large (Phys. Rev. C 13, OSTI 7362589).", "The isomer shift is against CaSnO₃ or SnO₂, from the density at the nucleus by a straight line that is fitted to the measured shifts of 27 sites. How well it ranks similar crystals hasn't been tested.", "Spin–orbit coupling is left out, which can move the gradients at and beside Bi and Sn. In our tests it moved some heavy elements' by next to nothing, and Bi's in Bi₂Se₃ by over half.", "The gradients are those of the magnetic state, whose order, uneven filling of the orbitals or slight distortion can give a site a gradient or an asymmetry that the structure's symmetry forbids.", "The remaining notes are on the crystal's structure and ground state.", "In our tests on oxides of divalent Mn or Ni, the gap in r²SCAN with a U was mostly too narrow, by up to 1.8 eV.", "With spin–orbit coupling a gap in r²SCAN+U is usually too narrow, so it needn't be nearer the real one than the gap without.", "r²SCAN+U can choose the wrong magnetic order, or give one to a crystal that really has none."], "structure": {"cell": {"a": 5.491, "b": 5.839, "c": 9.589, "beta": 124.41}, "sites": [["Bi", "4e", 0.2409, 0.0483, 0.7507], ["Ni", "2a", 0, 0, 0], ["Sn", "2d", 0.5, 0, 0.5], ["O", "4e", 0.1365, 0.1863, 0.4514], ["O", "4e", 0.2707, 0.6953, 0.4495], ["O", "4e", 0.3621, 0.0346, 0.25]], "relaxed_in": "r²SCAN+U (U = 2.4 eV on Ni)", "starting_structure": "a calculated one from the Alexandria database"}, "values": {"sites": {"Sn": {"isomer_shift_mm_per_s": 0.22, "quadrupole_splitting_mm_per_s": -0.15, "Vzz_1e21_V_per_m2": 1.69, "asymmetry": 0.77, "Vzz_axis": "at 36° to its shortest bond (to O)", "contact_hyperfine_field_T": null}}}, "ground_state": {"method": "r²SCAN+U", "program": "dft", "energy_above_hull_meV_per_atom": 61, "magnetic_order": "antiferromagnetic"}, "notes_on_the_results": {"notes": ["At Sn the calculation gives a contact hyperfine field of size 7.9 T.", "By Löwdin's projections, Sn's valence shell holds 0.86 s and 1.55 p electrons, of which the p orbital along the axis of Vzz holds 0.52 electrons, and the two across it 0.52 each on average. These counts move charge from anions to cations, so they compare only between sites with like neighbours, and to about 0.03 electron. In our tests an imbalance of under 0.2 electron followed the gradient poorly. In a few test crystals an s electron was worth about +3.6 mm/s of shift, and a p electron −0.4."]}, "run_times": {"this_property": ["r²SCAN single point, 2 runs (20 atoms, spin-polarised): 9 s (36 k-points) and 25 s (150 k-points) on 16 vCPUs (AMD EPYC).", "r²SCAN single point with electric field gradients (20 atoms, 150 k-points, spin-polarised): 44 s on 16 vCPUs (AMD EPYC).", "r²SCAN single point (20 atoms, 150 k-points, spin-polarised): 62 s on 16 vCPUs (AMD EPYC).", "Together these used 37 vCPU-minutes."]}}